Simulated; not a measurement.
{"formula": "V8Ge2C3N3", "space_group": "P-3m1", "property": "plasma frequency and Fermi velocity", "method": {"name": "r²SCAN", "program": "The DFT code and BoltzTraP2 26.3.1", "known_error": "In our tests on 28 metals, its plasma frequencies missed the measured ones by 13% in the median and were mostly too high, most of all in the magnets Fe and FeSn, at 1.7 and 2.6 times the measured."}, "notes": ["BoltzTraP2 interpolated the bands from 1219 irreducible k-points. The sums over the Fermi surface are at 300 K, without spin–orbit coupling, averaged over magnetic domains. The plasma frequency is Drude's, unscreened. All electrons are taken to have one mean free path λ, which isn't calculated. Correlations that make electrons heavier are left out.", "These are the figures of the magnetic order that is given, and can change much with that order.", "The remaining notes are on the crystal's structure and ground state.", "r²SCAN can give a metal moments that are too large, or that the real one lacks, and can choose the wrong order."], "caution": "The crystal's structure or ground state is in some doubt; see the notes after the results.", "structure": {"cell": {"a": 2.95, "c": 22.123}, "sites": [["V", "2c", 0, 0, 0.1568], ["V", "2c", 0, 0, 0.3417], ["V", "2d", "1/3", "2/3", 0.0552], ["V", "2d", "1/3", "2/3", 0.4466], ["Ge", "2d", "1/3", "2/3", 0.2488], ["C", "1a", 0, 0, 0], ["C", "2d", "1/3", "2/3", 0.8906], ["N", "1b", 0, 0, 0.5], ["N", "2d", "1/3", "2/3", 0.6086]], "relaxed_in": "r²SCAN", "starting_structure": "a calculated one from the Open Quantum Materials Database"}, "values": {"plasma_frequency_eV": 1.8, "rms_fermi_velocity_1e5_m_per_s": 1.65, "resistivity_times_mean_free_path_1e-16_ohm_m2": 27.4, "lowest_plasma_frequency_eV": 1.45, "highest_plasma_frequency_eV": 1.96, "resistivity_times_mean_free_path_along_best_axis_1e-16_ohm_m2": 23.4, "resistivity_times_mean_free_path_along_worst_axis_1e-16_ohm_m2": 42.1}, "ground_state": {"method": "r²SCAN", "program": "dft", "energy_above_hull_meV_per_atom": 80, "magnetic_order": "antiferromagnetic"}, "notes_on_the_results": {"notes": ["The plasma frequency is 1.96 eV in the ab plane and 1.45 along c, with a root mean square of 1.80. On their own k-mesh, these sums have 0.48 states per eV and atom at the Fermi level.", "The resistivity times λ is 23.4 × 10⁻¹⁶ Ω m² in the ab plane and 42.1 along c, with a harmonic mean of 27.4.", "The remaining notes are on the crystal's structure and ground state.", "In its magnetic order, a distortion strains the crystal by up to 0.9% and shifts atoms by up to 0.02 Å, which is averaged out in the structure that is given."]}, "run_times": {"this_property": ["r²SCAN single point with band energies, 9 runs (32 atoms, 450 k-points, spin-polarised): from 1.9 min (bands at 77 k-points) to 9.1 min (bands at 320 k-points) on 16 vCPUs (Intel Xeon), summing to 51 min.", "BoltzTraP2, band interpolation and Boltzmann transport, 4 runs (32 atoms, 32 bands): from 8 s (77 irreducible k-points) to 23 s (1,219 irreducible k-points) on 4 vCPUs, summing to 59 s.", "Together these used 14 vCPU-hours."]}}